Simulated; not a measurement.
{"formula": "Fr2YbAgCl6", "space_group": "Fm-3m", "property": "effective masses", "method": {"name": "r²SCAN+rVV10 without spin–orbit coupling or phonons, as the bare bands' conductivity masses, averaged over each edge's carriers at 300 K", "program": "The DFT code and BoltzTraP2 26.3.1", "known_error": "We have no test on magnets or on bands as narrow as its electrons', whose masses depend strongly on the functional, and whose real carriers often hop as small polarons."}, "notes": ["The distance to the next band is the least at one k-point, among the states within 0.1 eV of the edge.", "The masses are averaged over magnetic domains.", "Spin–orbit coupling on its heavy atoms can change the masses markedly.", "The moments are held in their order, which a real crystal may have lost at 300 K. Another order, even of nearly the same energy, can halve or double a heavy mass.", "The remaining notes are on the crystal's structure and ground state.", "Nearly all the compounds of Fr from which the hull is built are copies of like elements' compounds, so a missing competing phase is likelier than usual.", "r²SCAN binds trivalent Yb too weakly, by about 0.6 eV for each Yb atom beyond its usual error, and divalent YbCl₂ by 0.4, in our tests against measurement. It also puts Yb's filled 4f levels too high, which narrows the gap of a compound of divalent Yb or closes it.", "Beside the open 4f shell of trivalent Ce, Eu or Yb, the gap in r²SCAN+rVV10 usually opens at the 4f levels, and was 4 to 8 times too narrow in our tests on five oxides.", "r²SCAN+rVV10 can choose the wrong magnetic order, or give one to a crystal that really has none."], "caution": "Some of these results are doubtful; see the notes after them.", "values": {"electron_mass_mₑ": 7.0, "electron_density_of_states_mass_mₑ": 5.6, "effective_density_of_conduction_states_at_300_K_per_cm3": 3.3e+20, "distance_to_the_next_conduction_band_of_its_spin_eV": 4.11, "hole_mass_mₑ": 1.1, "hole_density_of_states_mass_mₑ": 5.8, "effective_density_of_valence_states_at_300_K_per_cm3": 3.5e+20, "distance_to_the_next_valence_band_of_its_spin_eV": 0.0}, "structure": {"cell": {"a": 10.584}, "sites": [["Fr", "8c", 0.25, 0.25, 0.25], ["Ag", "4a", 0, 0, 0], ["Yb", "4b", 0.5, 0.5, 0.5], ["Cl", "24e", 0.2546, 0, 0]], "relaxed_in": "r²SCAN+rVV10", "starting_structure": "a guess, made by putting other elements into another crystal's structure, with its cell estimated from like compounds, by learned potentials and a fit to DFT's volumes"}, "ground_state": {"method": "r²SCAN+rVV10", "program": "dft", "energy_above_hull_meV_per_atom": 0, "magnetic_order": "antiferromagnetic"}, "notes_on_the_results": {"notes": ["The gap of these bands, 0.16 eV, is well under HSE06's, 2.61, so their edges may be other states than the real ones, or have other shapes.", "The magnetic cell is twice as large as the crystal's primitive cell. That folds the bands, so the next band can be the same one, brought from another wavevector.", "The remaining notes are on the crystal's structure and ground state.", "In its magnetic order, a distortion strains the crystal by up to 0.3% and shifts atoms by up to 0.02 Å, which is averaged out in the structure that is given."]}, "run_times": {"this_property": ["r²SCAN+rVV10 single point with band energies, 6 runs (20 atoms, 64 k-points, spin-polarised): from 64 s (bands at 16 k-points) to 9.6 min (bands at 258 k-points) on 16 vCPUs (Intel Xeon), summing to 32 min.", "BoltzTraP2, band interpolation and Boltzmann transport (20 atoms, 10 bands, 604 irreducible k-points): 10 s on 4 vCPUs (Intel Xeon).", "Together these used 8.5 vCPU-hours."]}}